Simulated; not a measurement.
{"formula": "YMn2AlO2(BO3)2", "space_group": "Pc", "property": "band gap", "method": {"name": "HSE06, without phonons or spin–orbit coupling", "program": "dft"}, "notes": ["Whether the gap is direct is judged in the zone of the magnetic cell, which is twice as large as the crystal's primitive cell and folds its bands.", "Excitations within a partly filled d shell can absorb light far below this gap.", "The remaining notes are on the crystal's structure and ground state.", "r²SCAN+U can choose the wrong magnetic order, or give one to a crystal that really has none."], "values": {"band_gap_eV": 4.17, "gap_type": "indirect", "least_direct_gap_eV": 4.26, "sizes_of_the_largest_moments_within_atomic_spheres_μB": {"Mn": 4.3}}, "structure": {"cell": {"a": 3.327, "b": 9.801, "c": 9.854, "beta": 109.53}, "sites": [["Y", "2a", 0, 0.1423, 0], ["Mn", "2a", 0.2496, 0.351, 0.7603], ["Mn", "2a", 0.4121, 0.1703, 0.4029], ["Al", "2a", 0.696, 0.3692, 0.1635], ["B", "2a", 0.7157, 0.0631, 0.715], ["B", "2a", 0.8731, 0.4184, 0.4607], ["O", "2a", 0.2206, 0.2799, 0.2042], ["O", "2a", 0.4816, 0.2845, 0.9839], ["O", "2a", 0.5765, 0.0143, 0.5765], ["O", "2a", 0.7416, 0.1998, 0.7512], ["O", "2a", 0.7665, 0.4829, 0.3273], ["O", "2a", 0.84, 0.0278, 0.3278], ["O", "2a", 0.8663, 0.4806, 0.5855], ["O", "2a", 0.9913, 0.2844, 0.4755]], "relaxed_in": "r²SCAN+U (U = 1.7 eV on Mn)", "starting_structure": "a calculated one from the Materials Project"}, "ground_state": {"method": "r²SCAN+U", "program": "dft", "energy_above_hull_meV_per_atom": 67, "band_gap_eV": 3.19, "magnetic_order": "antiferromagnetic"}, "notes_on_the_results": {"on_the_method": {"known_error": "We have no test on such salts of divalent manganese, and in our tests on ten ionic halides without moments, to which it gave 4 to 6 eV, HSE06 was 1.1 to 2.6 eV narrower than the measured band gap."}}, "run_times": {"this_property": ["HSE06 single point with band energies (56 atoms, 12 k-points, bands at 6 k-points, spin-polarised): 67 s on 32 vCPUs (AMD EPYC)."]}}